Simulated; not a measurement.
{"title": "Dissociative adsorption, on bare Ta(110): Ti(NMe₂)₄ dissociates at its bond to NMe₂", "sort": "dissociative adsorption", "process": "Steps of this sort occur in chemical vapour and atomic layer deposition. These molecules and this surface are one of many combinations that were calculated for comparison, and need not be a working process.", "equation": "Ti(NMe₂)₄ → Ti(NMe₂)₃* + NMe₂*", "notation": "A star marks what is bound to the surface. NMe₂ is dimethylamido.", "surface": "bare Ta(110)", "molecules": ["Ti(NMe₂)₄, tetrakis(dimethylamido)titanium (TDMAT)"], "series": [{"series": "on several surfaces: Ti(NMe₂)₄ dissociates at its bond to NMe₂", "what_changes": "the surface", "here": "bare Ta(110)"}, {"series": "on bare Ta(110): M(NMe₂)₄ dissociates at its bond to NMe₂", "what_changes": "the central atom M", "here": "Ti"}, {"series": "on bare Ta(110): TiL₄ dissociates at its bond to L", "what_changes": "the ligand L", "here": "NMe₂"}, {"series": "on bare Ta(110): Ti(NMe₂)₄ loses one NMe₂ after another, the first as it arrives from the gas", "what_changes": "the number of ligands already lost", "here": 0}], "method": {"slab": "The slab was cut from the bulk crystal, with 4 atomic layers. The lowest 2 are held at the bulk's places. The cell has r²SCAN+rVV10's own lattice constants. For this record DFT relaxed all but the 32 held atoms of the slab's 64 (Ta₆₄), in a periodic cell of 11.41 by 11.41 Å at 109° (1.23 nm²) that is 25 Å high.", "dft": "Plane-wave PAW DFT in our DFT code, with a cutoff of 510 eV (around which the plane waves fade out), a 3×3 mesh of k-points shifted from Γ by 0.5 and 0.5 of a step, Gaussian smearing of 0.2 eV and a dipole correction. Each gas is one molecule in a box, at the same cutoff. Structures were converged on r²SCAN+rVV10's own forces, to 0.03 eV/Å unless a doubt says otherwise, by our optimiser, in which a learned potential only chooses the next point. Each energy is then a single point with a search for lower electronic states, magnetic ones included. The values in rev-vdW-DF2 and RPBE are such single points on r²SCAN+rVV10's structures, and not those methods' own minima or saddles. RPBE has no dispersion term, so can put a state that dispersion binds, as it does a large adsorbed molecule, far too high.", "search": "Paths were searched with the potential PET-MAD (PET-MAD-S 1.6, learned from r²SCAN without spin), with D3(BJ) added. From 8 choices of reacting atoms it relaxed 224 poses with the bonds half made, tried to climb from 32 of them to saddles, and drove the bonds from 20 other starts, and found 18 paths, repeats included. The choices were of these sorts: over one Ta atom; with the molecule's Ti brought to a Ta atom bonded to ten Ta, and its N to a Ta atom bonded to ten Ta; with only the ligand brought to a Ta atom bonded to ten Ta. A second learned potential made 192 further searches for saddles and relaxed 200 poses of the adsorbed gas. 10 of the lowest paths were then tried in DFT. The record gives one that runs downhill from the gas if there is one, and otherwise the lowest, preferring those without side reactions. Each saddle has a negative curvature in DFT, and was followed down on both sides. A lower path, or another reaction altogether, may exist. Any barrier between the gas and the path's start wasn't searched for in DFT.", "zero_point_terms": "They are harmonic, from the vibrations of 14 atoms at and around the reacting bonds, with all the others held. Each is for r²SCAN+rVV10's own states, and needn't suit a method whose value is between others. None is given for a value whose free molecule isn't wholly among those atoms.", "warnings": "The optimiser's points go through the program's interface for dynamics, which can warn of a trajectory's energy whenever the search jumps to an unrelated structure. A real change of electronic state at a given structure shows against its single point, and is then listed as a doubt."}, "known_errors": ["This sort of step missed our check against measurements. Against 10 barriers from the gas to the dissociation of H₂, CH₄ and NH₃ on elemental metals, derived from experiments, r²SCAN+rVV10 was off by 0.34 eV on average (55% of their mean size), and too low in 9. Of 24 differences over 0.3 eV between those cases, r²SCAN+rVV10 had the right sign in 24, and was off by 0.26 eV (35%) on average. Most of the references are for a rigid face, where ours relaxes. That of H₂ on Ru is on the way in from the gas, where ours is a later saddle. No precursor was checked.", "In 97 random steps of this kind, searched with one potential, a second search with twice the tries found a path more than 0.1 eV lower, or one with no barrier, in 16, where barriers averaged 0.9 eV. Three slower ones hadn't ended, and neither search can find a mechanism that wasn't among its routes.", "On our structures, mostly of non-metals, VASP's single points repeated 133 of r²SCAN+rVV10's barriers to 0.008 eV on average (1% of their mean size), and 159 reaction energies to 0.012 eV (1%). A finer k-mesh moved such values by under 0.01 eV on average (under 1%), and by 0.17 eV at most.", "Energies are electronic ones, extrapolated to no smearing, with no zero-point, thermal or entropy terms and no spin–orbit coupling. They hold for this slab and coverage, and the slab's size wasn't varied for this case."], "reacting_bonds": {"site_and_mechanism": "over one Ta atom", "bonds_to_break": ["Ti65–N67"], "pairs_that_the_search_drew_together": ["Ti65–Ta50", "N67–Ta50"]}, "outcome": "One saddle was found on the path.", "values": [{"quantity": "barrier", "definition": "The energy of the saddle less that of the path's start.", "eV": {"r²SCAN+rVV10": 0.39, "rev-vdW-DF2": 0.43, "RPBE": 0.46}, "agreement": "The slab's 2 methods with dispersion span 0.04 eV, or 10% of r²SCAN+rVV10's value.", "zero_point_term_to_add_eV": {"r²SCAN+rVV10": 0.0}}, {"quantity": "saddle's energy from the gas", "definition": "The energy of the saddle less that of the reactants apart. It's negative where the saddle lies below the gas's level.", "eV": {"r²SCAN+rVV10": -3.04, "rev-vdW-DF2": -2.32, "RPBE": 0.5}, "agreement": "The slab's 2 methods with dispersion agree on the sign, and span 0.72 eV, or 24% of r²SCAN+rVV10's value. RPBE, without dispersion, has the opposite sign to r²SCAN+rVV10."}, {"quantity": "reverse barrier", "definition": "The energy of the saddle less that of the path's end.", "eV": {"r²SCAN+rVV10": 0.08, "rev-vdW-DF2": 0.08, "RPBE": 0.11}, "agreement": "The slab's 2 methods with dispersion span 0.00 eV.", "zero_point_term_to_add_eV": {"r²SCAN+rVV10": -0.02}}, {"quantity": "largest rise", "definition": "Each method's own largest rise from one state to a later one, between the reactants and the products, among the states that it calculated. In r²SCAN+rVV10 it's from the path's start to the saddle.", "eV": {"r²SCAN+rVV10": 0.39, "rev-vdW-DF2": 0.43, "RPBE": 0.5}, "agreement": "The slab's 2 methods with dispersion span 0.04 eV, or 10% of r²SCAN+rVV10's value.", "zero_point_term_to_add_eV": {"r²SCAN+rVV10": 0.0}}, {"quantity": "adsorption energy", "definition": "The energy of the path's start less that of the reactants apart. It's negative where the gas binds, before it reacts. Only places near the reacting sites were searched.", "eV": {"r²SCAN+rVV10": -3.43, "rev-vdW-DF2": -2.75, "RPBE": 0.04}, "agreement": "The slab's 2 methods with dispersion agree on the sign, and span 0.68 eV, or 20% of r²SCAN+rVV10's value. RPBE, without dispersion, has the opposite sign to r²SCAN+rVV10."}, {"quantity": "reaction energy", "definition": "The energy of the path's end less that of the reactants apart. It's negative where the step releases energy. The product is the minimum in which this path ends, and may not be the lowest.", "eV": {"r²SCAN+rVV10": -3.11, "rev-vdW-DF2": -2.4, "RPBE": 0.39}, "agreement": "The slab's 2 methods with dispersion agree on the sign, and span 0.71 eV, or 23% of r²SCAN+rVV10's value. RPBE, without dispersion, has the opposite sign to r²SCAN+rVV10."}, {"quantity": "reaction energy to the lowest product found", "definition": "The same equation's energy, to the lowest product of a separate search over sites and conformers, which a learned potential proposed and DFT relaxed. No path to that product was calculated. This case's series take this value. Its route or site, before it relaxed: with the molecule's Ti brought to a Ta atom bonded to ten Ta, and its N to a Ta atom bonded to ten Ta. In it Ti65 is bonded to N85, N67, N94, C86, Ta51, Ta50 and Ta55; N76 is bonded to C77, C75, Ta62 and Ta58.", "eV": {"r²SCAN+rVV10": -3.87, "rev-vdW-DF2": -3.21, "RPBE": -0.59}, "agreement": "The slab's 2 methods with dispersion agree on the sign, and span 0.66 eV, or 17% of r²SCAN+rVV10's value. RPBE, without dispersion, has the same sign as r²SCAN+rVV10."}], "rate_constants": {"about": "log₁₀ of rates in s⁻¹ over one saddle at one site, by harmonic transition-state theory. Each takes its method's energies, and r²SCAN+rVV10's quantum vibrations of the atoms that the zero-point terms cover, with those under 50 cm⁻¹ raised to that. The spread is that of the methods with dispersion. It isn't the whole error, since tunnelling, other paths, anharmonic motion and the other atoms' entropy are left out. None is given where a barrier is too low for the theory, or from a molecule that the method binds by under 3kT. They haven't been checked against measurements, and aren't rates of growth or etching.", "tables": [{"of": "From the path's start over the saddle. The molecule can desorb instead, so this doesn't rank gases by how readily they react.", "rates": [{"celsius": 100, "log10_per_second": {"r²SCAN+rVV10": 7.1, "rev-vdW-DF2": 6.6, "RPBE": null}, "spread_in_decades": 0.5}, {"celsius": 200, "log10_per_second": {"r²SCAN+rVV10": 8.2, "rev-vdW-DF2": 7.9, "RPBE": null}, "spread_in_decades": 0.3}, {"celsius": 300, "log10_per_second": {"r²SCAN+rVV10": 9.0, "rev-vdW-DF2": 8.7, "RPBE": null}, "spread_in_decades": 0.3}, {"celsius": 400, "log10_per_second": {"r²SCAN+rVV10": 9.5, "rev-vdW-DF2": 9.2, "RPBE": null}, "spread_in_decades": 0.3}]}, {"of": "Backwards from the path's end over the saddle.", "rates": [{"celsius": 100, "log10_per_second": {"r²SCAN+rVV10": 11.6, "rev-vdW-DF2": 11.6, "RPBE": 11.2}, "spread_in_decades": 0.0}, {"celsius": 200, "log10_per_second": {"r²SCAN+rVV10": 11.8, "rev-vdW-DF2": 11.8, "RPBE": 11.5}, "spread_in_decades": 0.0}, {"celsius": 300, "log10_per_second": {"r²SCAN+rVV10": 12.0, "rev-vdW-DF2": 12.0, "RPBE": 11.7}, "spread_in_decades": 0.0}, {"celsius": 400, "log10_per_second": {"r²SCAN+rVV10": 12.1, "rev-vdW-DF2": 12.1, "RPBE": 11.8}, "spread_in_decades": 0.0}]}]}, "notes": ["In the potential, 1 of the 18 paths that were found reached the product with no saddle.", "rev-vdW-DF2's values are less sure, since the program warned of the path's start, the saddle and the path's end (density in vacuum).", "RPBE's values are less sure, since the program warned of the path's start, the saddle and the path's end (density in vacuum)."], "states": {"about": "All of these are r²SCAN+rVV10's, unless a key names another method. An atom's number is its place in the cell, and a bonded neighbour is any atom within about 1.3 times the sum of the covalent radii, which at a saddle can be a mere contact. Energies count from the surface before the step, with any arriving gas far away. An imaginary wavenumber is from DFT's curvature along a direction that the optimiser's model gave, so its size is a lower limit. Where a molecule has no bound empty level, its LUMO is a state of its box. A d band's centre is taken from 10 eV below the Fermi level to 5 eV above. The dipole is the whole cell's, and is positive where its positive end is on top.", "in_order": [{"state": "the surface before the step", "is": "a minimum", "bonded_neighbours_Å": {"Ta50": "10 Ta at 2.78 to 3.30"}, "bader_charges_e": {"Ta50": -0.13}, "work_function_eV": 4.98, "d_band_centres_from_the_fermi_level_eV": {"Ta50": 0.65}, "dipole_e_Å": 0.04}, {"state": "the arriving gas", "is": "a molecule of TiC₈H₂₄N₄", "lengths_Å": {"Ti65–N67": 1.91}, "bonded_neighbours_Å": {"Ti65": "N76 1.91, N94 1.91, N85 1.91, N67 1.91", "N67": "C68 1.44, C66 1.45, Ti65 1.91"}, "bader_charges_e": {"Ti65": 2.07, "N67": -1.22}, "homo_lumo_gap_eV": {"r²SCAN+rVV10": 3.47}}, {"state": "the path's start", "is": "a minimum", "energy_eV": -3.43, "lengths_Å": {"Ti65–N67": 2.09, "Ti65–Ta50": 2.92, "N67–Ta50": 2.26}, "bonded_neighbours_Å": {"Ta50": "N67 2.26, 10 Ta at 2.80 to 3.34, Ti65 2.92", "Ti65": "N85 1.97, N76 2.09, N94 2.09, N67 2.09, Ta50 2.92, Ta49 3.04, Ta54 3.04", "N67": "C68 1.46, C66 1.46, Ti65 2.09, Ta50 2.26"}, "bader_charges_e": {"Ta50": 0.19, "Ti65": 1.81, "N67": -1.25, "sum over the atoms from the gas": -0.84}, "work_function_eV": 3.22, "dipole_e_Å": 1.22, "other_bonds_since_the_reactants": "Ta49–Ti65, Ta49–N94, Ta51–C66, Ta54–Ti65, Ta54–N76 and Ta62–C68 formed"}, {"state": "the saddle", "is": "a saddle", "energy_eV": -3.04, "lengths_Å": {"Ti65–N67": 2.75, "Ti65–Ta50": 2.81, "N67–Ta50": 2.26}, "imaginary_wavenumber_per_cm": 82, "bonded_neighbours_Å": {"Ta50": "N67 2.26, 10 Ta at 2.77 to 3.38, Ti65 2.81", "Ti65": "N85 1.97, N76 2.08, N94 2.08, C86 2.66, Ta50 2.81, Ta49 2.97, Ta54 3.02", "N67": "C68 1.46, C66 1.47, Ta50 2.26, Ta62 2.38"}, "bader_charges_e": {"Ta50": 0.1, "Ti65": 1.65, "N67": -1.27, "sum over the atoms from the gas": -1.0}, "work_function_eV": 3.09, "dipole_e_Å": 1.31, "other_bonds_since_the_reactants": "Ta49–Ti65, Ta49–N94, Ta51–H71, Ta54–Ti65, Ta54–N76, Ta62–N67, Ta62–C68 and Ta62–H74 formed"}, {"state": "the path's end", "is": "a minimum", "energy_eV": -3.11, "lengths_Å": {"Ti65–N67": 3.36, "Ti65–Ta50": 2.91, "N67–Ta50": 2.28}, "bonded_neighbours_Å": {"Ta50": "N67 2.28, 10 Ta at 2.77 to 3.47, Ti65 2.91", "Ti65": "N85 1.95, N76 2.06, N94 2.07, C86 2.61, Ta50 2.91, Ta49 2.95, Ta54 2.97", "N67": "C68 1.46, C66 1.47, Ta62 2.22, Ta50 2.28"}, "bader_charges_e": {"Ta50": 0.14, "Ti65": 1.59, "N67": -1.28, "sum over the atoms from the gas": -1.08}, "work_function_eV": 3.07, "dipole_e_Å": 1.32, "other_bonds_since_the_reactants": "Ta49–Ti65, Ta49–N94, Ta51–H71, Ta54–Ti65, Ta54–N76, Ta62–N67, Ta62–C68 and Ta62–H74 formed"}]}, "structures": {"about": "Positions in Å of the reacting groups and the atoms that hold them, with the vacuum along +z. The slab is periodic in its plane, so two bonded atoms may be printed a cell apart. The minima and saddles are r²SCAN+rVV10's.", "the path's start": "Ta49 3.83 5.40 13.20; Ta50 2.89 8.03 12.99; Ta51 1.88 10.88 12.95; Ta54 5.69 8.03 13.20; Ta62 -0.13 8.05 12.94; Ti65 3.97 7.27 15.60; C66 2.36 9.86 15.50; N67 2.30 8.45 15.13; C68 0.99 7.91 15.50; H69 1.36 10.34 15.40; H70 2.72 10.06 16.51; H71 3.08 10.42 14.85; H72 0.20 8.68 15.39; H73 0.92 7.52 16.52; H74 0.72 7.04 14.85; C75 5.79 9.58 15.99; N76 5.82 8.22 15.41; C77 6.97 7.55 16.05; H78 6.75 10.08 15.84; H79 5.03 10.20 15.51; H80 5.57 9.54 17.07; H81 7.00 6.49 15.79; H82 6.93 7.66 17.14; H83 7.91 7.99 15.70; C84 2.68 8.17 18.40; N85 3.62 7.52 17.52; C86 4.60 6.83 18.32; H87 1.91 8.72 17.85; H88 3.19 8.89 19.06; H89 2.17 7.45 19.05; H90 5.34 6.31 17.71; H91 5.15 7.52 18.98; H92 4.13 6.07 18.97; C93 4.73 4.36 16.04; N94 3.70 5.21 15.41; C95 2.42 4.78 15.99; H96 5.73 4.69 15.79; H97 4.61 4.35 17.13; H98 4.62 3.32 15.69; H99 1.57 5.29 15.52; H100 2.27 3.70 15.83; H101 2.39 4.99 17.07", "the saddle": "Ta49 3.87 5.34 13.18; Ta50 2.93 7.94 12.99; Ta51 1.85 10.85 12.87; Ta54 5.69 8.05 13.20; Ta62 0.00 8.12 13.04; Ti65 3.94 7.19 15.51; C66 1.75 9.73 15.47; N67 1.61 8.45 14.76; C68 0.66 7.59 15.46; H69 0.79 10.20 15.68; H70 2.32 9.62 16.40; H71 2.40 10.45 14.91; H72 -0.07 8.17 16.04; H73 1.13 6.84 16.10; H74 0.05 6.92 14.75; C75 5.51 9.60 15.99; N76 5.72 8.26 15.42; C77 6.94 7.73 16.07; H78 6.38 10.24 15.81; H79 4.64 10.09 15.53; H80 5.32 9.54 17.07; H81 7.12 6.69 15.79; H82 6.87 7.82 17.16; H83 7.82 8.32 15.75; C84 2.22 7.92 18.24; N85 3.27 7.50 17.34; C86 4.35 6.96 18.13; H87 1.38 8.37 17.73; H88 2.60 8.66 18.97; H89 1.84 7.07 18.83; H90 5.17 6.58 17.51; H91 4.80 7.72 18.79; H92 4.02 6.12 18.76; C93 4.98 4.40 16.03; N94 3.85 5.11 15.40; C95 2.63 4.55 16.00; H96 5.93 4.83 15.73; H97 4.89 4.43 17.12; H98 4.99 3.35 15.72; H99 1.73 4.93 15.52; H100 2.61 3.45 15.87; H101 2.58 4.78 17.08", "the path's end": "Ta49 3.88 5.32 13.18; Ta50 2.98 7.94 13.09; Ta51 1.86 10.83 12.87; Ta54 5.75 8.05 13.19; Ta62 -0.03 8.14 13.00; Ti65 4.26 7.04 15.55; C66 1.68 9.76 15.46; N67 1.42 8.60 14.61; C68 0.70 7.60 15.40; H69 0.75 10.17 15.89; H70 2.38 9.51 16.26; H71 2.21 10.60 14.96; H72 -0.02 8.06 16.09; H73 1.36 6.92 15.94; H74 0.09 6.89 14.75; C75 5.73 9.51 16.03; N76 5.97 8.19 15.41; C77 7.22 7.68 16.00; H78 6.57 10.19 15.81; H79 4.82 9.97 15.64; H80 5.64 9.42 17.12; H81 7.39 6.64 15.71; H82 7.20 7.76 17.09; H83 8.08 8.27 15.64; C84 2.47 7.82 18.21; N85 3.53 7.41 17.32; C86 4.62 6.88 18.12; H87 1.62 8.24 17.68; H88 2.83 8.59 18.92; H89 2.11 6.98 18.82; H90 5.44 6.50 17.50; H91 5.06 7.65 18.78; H92 4.29 6.04 18.76; C93 5.14 4.26 15.98; N94 4.01 5.00 15.40; C95 2.80 4.47 16.06; H96 6.10 4.69 15.66; H97 5.09 4.27 17.08; H98 5.14 3.21 15.66; H99 1.89 4.91 15.63; H100 2.72 3.39 15.91; H101 2.82 4.68 17.14"}, "run_times": ["search for the step's paths with the learned potential PET-MAD and D3(BJ) (101 atoms): 7,410 s on 16 vCPUs (AMD EPYC).", "first guesses at the step's saddles with the learned potential PET-MAD and D3(BJ) (101 atoms): 727 s on 16 vCPUs (AMD EPYC).", "searches for saddles and their ends with a learned potential, and not DFT, 3 runs (101 atoms): 29 to 639 s each on one shared H100.", "turning groups about their bonds, with no energies: 4 s on 4 vCPUs (Intel Xeon).", "relaxations with a learned potential, and not DFT, 2 runs (101 atoms): 52 to 80 s each on one shared H100.", "checks of the proposed structures with the learned potential PET-MAD and D3(BJ), 2 runs (101 atoms): 29 to 126 s each on 8 vCPUs (AMD EPYC, Intel Xeon).", "r²SCAN+rVV10 relaxation in our DFT code, with the learned potential PET-MAD choosing the steps, 8 runs (64 to 101 atoms): 187 to 2,701 s each on 16 vCPUs (AMD EPYC, Intel Xeon).", "r²SCAN+rVV10 single point in our DFT code, with a search for lower electronic states, 10 runs (64 to 101 atoms): 1,110 to 6,398 s each on 16 vCPUs (AMD EPYC, AMD EPYC 9755, Intel Xeon, Intel Xeon 6975P-C).", "r²SCAN+rVV10 relaxation of a molecule in our DFT code, with the learned potential PET-MAD choosing the steps (37 atoms): 38 s on 16 vCPUs (AMD EPYC).", "r²SCAN+rVV10 single point of a molecule in our DFT code, with a search for lower electronic states (37 atoms): 40 s on 16 vCPUs (AMD EPYC).", "r²SCAN+rVV10 search for saddles and their ends in our DFT code, with the learned potential PET-MAD choosing the steps (101 atoms): 13,180 s on 16 vCPUs (Intel Xeon).", "search for the lowest product with the learned potential PET-MAD and D3(BJ) (101 atoms): 627 s on 16 vCPUs (Intel Xeon).", "a run of our DFT code that needed more memory (101 atoms): 3,494 s on 16 vCPUs (Intel Xeon).", "r²SCAN+rVV10 single point in our DFT code, with a search for lower electronic states (101 atoms): 1,724 s on 32 vCPUs (AMD EPYC).", "rev-vdW-DF2 single point in our DFT code, with a search for lower electronic states, 2 runs (64 to 101 atoms): 635 to 3,234 s each on 16 vCPUs (AMD EPYC, Intel Xeon).", "RPBE single point in our DFT code, with a search for lower electronic states, 2 runs (64 to 101 atoms): 757 to 1,653 s each on 16 vCPUs (AMD EPYC, Intel Xeon).", "rev-vdW-DF2 single point of a molecule in our DFT code, with a search for lower electronic states (37 atoms): 34 s on 16 vCPUs (AMD EPYC).", "RPBE single point of a molecule in our DFT code, with a search for lower electronic states (37 atoms): 15 s on 16 vCPUs (AMD EPYC).", "rev-vdW-DF2 single points on 3 structures in our DFT code, with a search for lower electronic states (101 atoms): 5,955 s on 16 vCPUs (Intel Xeon).", "RPBE single points on 3 structures in our DFT code, with a search for lower electronic states (101 atoms): 1,878 s on 16 vCPUs (AMD EPYC).", "r²SCAN+rVV10 force constants by finite differences in our DFT code, 5 runs (37 to 101 atoms): 417 to 9,416 s each on 16 vCPUs (AMD EPYC, Intel Xeon)."]}